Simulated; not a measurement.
{"material": "amorphous SiO₂/largely crystalline HfO₂ with an oxide layer of 50% V and 50% Y, at 3.6×10¹⁴ cations/cm²", "family": "thinner and thicker dipole layers between amorphous silica and largely crystalline hafnia", "design": {"dopant": "V", "codopant": "Y", "share": 50, "cations": 4}, "added_cations_1e14_per_cm2": {"V": 1.81, "Y": 1.81}, "method": "Learned potentials made this structure. NEP89 quenched the two films, and PET-MAD relaxed them, and then, with every mass set to 25 u, melted the middle of the stack at 5000 K, held it at 3200 K for 4.5 ps, cooled it to 1400 K in 9 ps and then to 100 K, and relaxed it. r²SCAN at 500 eV (PAW, Γ point, dipole correction) then relaxed it for up to 12 steps, towards 0.12 eV/Å. Atoms tagged 0 stayed where the potentials put them, and those tagged 2 moved as one body. The undoped stacks' and crystalline oxides' values were calculated beforehand in the DFT code, with the same PAW files. A threshold shift is the vacuum step of a blank, which is the same stack with a layer of HfO₂, less this stack's. The blank's layer has as many cations as this one. What HSE06 adds to the blank is taken from a blank with eight. No cell was tested for whether bonds still join the silica to the hafnia.", "check_against_measurements": "At this dose the method failed its check. With La, Al and Y, mean shifts from the blank were 0.165 V off, where predicting no shift gives 0.166, though the three came out in the measured order. From the stack with no layer, which wasn't the check's zero, they were 0.05 V off. The measured values were interpolated or scaled from other doses, and the other elements and quantities are unchecked at this one. No measured shift was compared for V. Measured with Y alone, in other stacks: −0.14 V for 0.1 nm of its oxide, and −0.22 V for 0.7 nm (Zheng et al., IEEE Transactions on Electron Devices, 2022).", "limits": "There is no silicon channel, gate metal or fixed charge, and the layer was put at the interface by hand. The potentials have no explicit long-range electrostatics. PET-MAD's energies favour large dipoles more than r²SCAN's do, so it probably exaggerates differences between layers. The slab's free faces can set its gap. The melt's height is fixed by an assumed volume for each oxide, which the added thickness mostly repeats.", "note": "This is one small glass. Its step scatters from glass to glass by 0.6 to 1.2 V, depending on the layer, so only the mean of many is a prediction. A state's shares are as the DFT code divides it among the atoms, and another division would give other shares.", "zero_of_the_shifts": "The blank only adds HfO₂ to HfO₂, which should shift nothing, yet its vacuum step lies 0.21 ± 0.05 V from that of the stack with no layer, for an unknown cause. So the zero of these shifts is unsure by about that much, and those from the blank were mostly more negative than the measured ones. This layer's mean shift is negative from the blank and positive from the stack with no layer, so the calculation doesn't show which way it moves a threshold.", "threshold_shift_of_all_cells_V": {"mean": -0.202, "standard_error": 0.075, "cells": 128, "mean_from_the_stack_with_no_layer": 0.011}, "r2SCAN": {"vacuum_step_hafnia_less_silica_eV": -0.637, "slab_gap_eV": 2.13, "highest_filled_state_shares": {"O": 0.95, "Si": 0.0, "Hf": 0.05, "V": 0.0, "Y": 0.0}, "lowest_empty_state_shares": {"O": 0.26, "Si": 0.02, "Hf": 0.0, "V": 0.7, "Y": 0.01}, "threshold_shift_V": -1.355, "largest_force_left_eV_per_angstrom": 0.113, "dopants": {"V": {"effective_coordination_number": 3.86, "oxygen_bond_angstrom": 1.704, "share_of_its_oxygens_on_Si": 0.5, "share_of_its_oxygens_on_Hf": 0.25}, "Y": {"effective_coordination_number": 4.66, "oxygen_bond_angstrom": 2.182, "share_of_its_oxygens_on_Si": 0.5, "share_of_its_oxygens_on_Hf": 0.38}}, "Si_O_Si_bridges": 44, "oxygens_on_one_Si": 8, "O_O_bonds": 0}, "structure_from_the_learned_potentials": {"cell_angstrom": [10.5, 10.5, 28.0], "elements": "O O O Si O Si O Si O O O Si Si O Si O Si O O Si O O O Si Si O O O Si Si O Si O Si O Si O Si O Si O O Si O Si O O O O Si O O O O O O O O O O Si O Si O Si O O O O O Si O Hf Hf O Hf O O O O O O Hf O Hf Hf O Hf O Hf O O O O O Hf Hf Hf O O Hf O Hf O O O O Hf Hf O O O Hf O O O Hf O O Hf O O O Hf O O O O O O Hf O Hf O O O Hf O O Hf O O Hf O O O V O Y O O O O Y V O", "tags": "111010011010001111101001000000111001010101100100101101010011110010001110222112122122121111221112111212121121212122121122212221212111212212121221111111111111", "positions_angstrom": [[3.832, 6.25, 12.12], [3.834, 1.63, 12.019], [4.4, 0.31, 9.767], [3.048, 6.274, 8.494], [5.687, 5.999, 10.082], [3.704, 4.766, 6.029], [3.866, 1.414, 7.539], [4.429, 0.316, 11.371], [0.623, 9.965, 12.134], [5.513, 8.206, 5.414], [8.22, 8.702, 14.631], [8.765, 9.824, 6.347], [5.03, 0.634, 8.356], [2.208, 0.648, 5.59], [2.025, 9.373, 11.5], [5.981, 0.157, 11.673], [5.676, 7.316, 9.1], [8.304, 9.745, 11.568], [8.366, 1.618, 9.913], [8.962, 6.721, 6.538], [5.811, 7.746, 15.265], [8.94, 5.704, 7.818], [10.147, 10.12, 5.502], [2.315, 6.309, 11.454], [7.987, 1.631, 8.333], [7.657, 6.452, 5.567], [0.04, 3.918, 8.975], [5.44, 9.821, 7.465], [5.764, 9.775, 5.858], [8.961, 4.293, 8.614], [3.503, 9.661, 12.077], [6.767, 9.26, 11.528], [0.565, 1.339, 9.232], [3.611, 1.467, 5.939], [2.461, 5.691, 5.426], [6.569, 9.002, 14.526], [8.666, 0.412, 7.537], [8.524, 2.853, 10.974], [1.766, 6.825, 7.673], [0.778, 10.234, 9.122], [6.324, 6.992, 7.612], [8.202, 4.218, 10.058], [3.253, 3.063, 11.695], [6.371, 1.542, 8.406], [6.106, 6.777, 6.006], [9.692, 7.808, 12.344], [8.414, 3.063, 7.684], [5.112, 5.533, 5.603], [2.094, 9.871, 9.977], [1.471, 6.856, 6.064], [6.344, 8.456, 10.12], [10.12, 9.303, 9.847], [4.819, 0.511, 5.262], [1.197, 5.437, 12.278], [8.879, 8.308, 6.943], [4.488, 3.95, 11.158], [3.632, 4.993, 7.649], [3.628, 3.132, 5.616], [2.497, 5.796, 9.943], [10.137, 2.818, 11.298], [9.809, 9.195, 11.46], [6.355, 8.526, 12.921], [1.202, 9.896, 6.009], [1.726, 8.403, 5.529], [5.138, 5.394, 11.473], [1.096, 9.805, 7.613], [4.09, 7.516, 8.692], [7.354, 10.024, 5.53], [6.104, 5.385, 12.749], [2.11, 3.038, 10.561], [0.618, 2.777, 9.997], [10.402, 6.494, 5.796], [4.145, 9.352, 22.304], [9.402, 9.347, 22.316], [5.292, 0.599, 22.738], [3.211, 9.368, 18.605], [1.862, 2.256, 17.085], [0.366, 2.347, 20.919], [1.838, 9.446, 17.075], [5.618, 5.85, 20.919], [5.288, 4.101, 22.733], [4.245, 7.538, 18.864], [4.141, 5.848, 22.303], [8.148, 2.347, 20.733], [5.786, 0.528, 17.16], [1.483, 0.599, 21.201], [7.011, 4.037, 19.06], [0.6, 7.816, 17.198], [0.507, 4.112, 15.007], [8.225, 5.838, 18.672], [0.369, 9.348, 20.921], [8.143, 5.85, 20.732], [1.788, 0.598, 19.103], [9.498, 4.311, 18.314], [1.434, 5.857, 17.147], [1.478, 7.597, 21.197], [5.735, 4.023, 17.248], [3.257, 2.318, 18.576], [7.012, 7.601, 19.128], [2.852, 0.603, 22.676], [0.503, 0.614, 17.547], [0.045, 7.593, 22.731], [3.037, 5.861, 18.524], [5.288, 7.599, 22.734], [2.728, 3.516, 13.189], [7.035, 0.638, 18.934], [8.106, 0.599, 22.694], [5.718, 7.624, 17.427], [4.143, 2.348, 22.306], [4.33, 0.588, 18.81], [2.891, 5.845, 20.714], [0.125, 7.523, 15.144], [1.479, 4.097, 21.198], [2.897, 9.359, 20.716], [4.573, 9.326, 17.094], [5.623, 9.352, 20.924], [8.374, 2.347, 18.52], [4.245, 4.158, 18.699], [2.848, 4.1, 22.672], [9.4, 2.344, 22.316], [0.363, 5.846, 20.916], [2.515, 5.815, 14.615], [8.103, 7.599, 22.689], [6.733, 4.099, 21.215], [0.045, 4.096, 22.733], [1.723, 4.047, 18.995], [2.896, 2.346, 20.715], [9.49, 7.403, 18.372], [2.849, 7.601, 22.666], [9.553, 0.635, 18.966], [8.426, 9.36, 18.595], [1.792, 7.794, 11.547], [9.397, 5.845, 22.315], [7.108, 2.412, 16.977], [8.102, 4.098, 22.689], [8.152, 9.356, 20.733], [0.64, 3.896, 17.196], [0.049, 0.596, 22.736], [1.72, 7.654, 19.002], [6.738, 0.6, 21.218], [4.375, 5.957, 16.851], [5.622, 2.349, 20.925], [6.733, 7.6, 21.216], [8.656, 5.972, 14.18], [7.071, 9.246, 17.202], [7.713, 2.84, 12.322], [1.605, 4.697, 13.853], [9.852, 2.228, 17.012], [7.476, 4.128, 13.946], [6.971, 5.856, 17.153], [6.151, 10.443, 15.081], [4.616, 2.281, 17.004], [5.778, 4.271, 15.205], [4.718, 6.027, 14.561], [9.32, 7.493, 14.072], [9.843, 9.5, 17.082]]}, "structure_after_r2SCAN": {"cell_angstrom": [10.5, 10.5, 28.0], "elements": "O O O Si O Si O Si O O O Si Si O Si O Si O O Si O O O Si Si O O O Si Si O Si O Si O Si O Si O Si O O Si O Si O O O O Si O O O O O O O O O O Si O Si O Si O O O O O Si O Hf Hf O Hf O O O O O O Hf O Hf Hf O Hf O Hf O O O O O Hf Hf Hf O O Hf O Hf O O O O Hf Hf O O O Hf O O O Hf O O Hf O O O Hf O O O O O O Hf O Hf O O O Hf O O Hf O O Hf O O O V O Y O O O O Y V O", "tags": "111010011010001111101001000000111001010101100100101101010011110010001110222112122122121111221112111212121121212122121122212221212111212212121221111111111111", "positions_angstrom": [[3.883, 6.136, 12.05], [4.01, 1.677, 11.982], [4.445, 0.28, 9.779], [3.048, 6.274, 8.494], [5.772, 6.043, 10.059], [3.704, 4.766, 6.029], [3.866, 1.414, 7.539], [4.496, 0.295, 11.388], [0.607, 9.859, 12.135], [5.513, 8.206, 5.414], [8.271, 8.28, 14.367], [8.765, 9.824, 6.347], [5.03, 0.634, 8.356], [2.208, 0.648, 5.59], [2.044, 9.376, 11.496], [6.028, 0.046, 11.706], [5.684, 7.336, 9.071], [8.346, 9.663, 11.545], [8.407, 1.57, 9.887], [8.962, 6.721, 6.538], [5.887, 7.25, 14.971], [8.94, 5.704, 7.818], [10.147, 10.12, 5.502], [2.362, 6.278, 11.409], [7.987, 1.631, 8.333], [7.657, 6.452, 5.567], [0.04, 3.918, 8.975], [5.44, 9.821, 7.465], [5.764, 9.775, 5.858], [8.961, 4.293, 8.614], [3.488, 9.73, 12.107], [6.815, 9.175, 11.427], [0.539, 1.352, 9.155], [3.611, 1.467, 5.939], [2.461, 5.691, 5.426], [6.613, 8.547, 14.285], [8.666, 0.412, 7.537], [8.562, 2.791, 10.95], [1.766, 6.825, 7.673], [0.788, 10.258, 9.108], [6.324, 6.992, 7.612], [8.218, 4.171, 10.066], [3.351, 3.041, 11.545], [6.371, 1.542, 8.406], [6.106, 6.777, 6.006], [9.763, 7.618, 12.057], [8.414, 3.063, 7.684], [5.112, 5.533, 5.603], [2.092, 9.956, 10.001], [1.471, 6.856, 6.064], [6.396, 8.516, 9.964], [10.151, 9.289, 9.784], [4.819, 0.511, 5.262], [1.192, 5.42, 12.168], [8.879, 8.308, 6.943], [4.515, 3.932, 10.877], [3.632, 4.993, 7.649], [3.628, 3.132, 5.616], [2.495, 5.745, 9.906], [10.176, 2.784, 11.274], [9.834, 9.105, 11.378], [6.389, 8.224, 12.661], [1.202, 9.896, 6.009], [1.726, 8.403, 5.529], [5.203, 5.31, 11.367], [1.096, 9.805, 7.613], [4.09, 7.516, 8.692], [7.354, 10.024, 5.53], [6.131, 5.123, 12.647], [2.147, 2.934, 10.489], [0.634, 2.761, 9.957], [10.402, 6.494, 5.796], [4.24, 8.849, 21.972], [9.497, 8.844, 21.984], [5.387, 0.096, 22.406], [3.289, 8.864, 18.286], [1.952, 1.77, 16.74], [0.461, 1.844, 20.587], [1.93, 8.94, 16.74], [5.713, 5.348, 20.587], [5.383, 3.598, 22.401], [4.338, 7.05, 18.581], [4.236, 5.345, 21.971], [8.243, 1.844, 20.401], [5.854, 0.032, 16.865], [1.578, 0.096, 20.869], [7.092, 3.552, 18.736], [0.694, 7.32, 16.882], [0.523, 3.821, 14.766], [8.312, 5.334, 18.337], [0.464, 8.845, 20.589], [8.238, 5.347, 20.4], [1.869, 0.103, 18.76], [9.578, 3.806, 18.002], [1.507, 5.36, 16.89], [1.573, 7.094, 20.865], [5.789, 3.517, 16.971], [3.323, 1.807, 18.258], [7.105, 7.078, 18.79], [2.947, 0.1, 22.344], [0.588, 0.116, 17.2], [0.14, 7.09, 22.399], [3.116, 5.372, 18.237], [5.383, 7.096, 22.402], [2.883, 3.591, 13.03], [7.131, 0.15, 18.589], [8.201, 0.096, 22.362], [5.803, 7.127, 17.137], [4.238, 1.845, 21.974], [4.411, 0.081, 18.499], [2.986, 5.342, 20.382], [0.211, 7.121, 14.817], [1.574, 3.594, 20.867], [2.992, 8.856, 20.384], [4.662, 8.813, 16.792], [5.718, 8.849, 20.592], [8.467, 1.857, 18.182], [4.311, 3.653, 18.398], [2.943, 3.597, 22.34], [9.495, 1.841, 21.984], [0.458, 5.343, 20.584], [2.44, 5.713, 14.517], [8.198, 7.096, 22.357], [6.828, 3.596, 20.883], [0.14, 3.593, 22.401], [1.807, 3.527, 18.682], [2.99, 1.843, 20.383], [9.577, 6.892, 18.033], [2.944, 7.098, 22.334], [9.643, 0.138, 18.618], [8.527, 8.855, 18.261], [1.931, 7.787, 11.479], [9.492, 5.342, 21.983], [7.209, 1.975, 16.631], [8.197, 3.595, 22.357], [8.247, 8.853, 20.401], [0.725, 3.399, 16.902], [0.144, 0.093, 22.404], [1.809, 7.176, 18.681], [6.832, 0.097, 20.886], [4.454, 5.487, 16.605], [5.717, 1.846, 20.593], [6.828, 7.097, 20.884], [8.78, 5.615, 13.766], [7.164, 8.736, 16.88], [7.735, 2.637, 12.272], [1.589, 4.599, 13.695], [9.94, 1.739, 16.683], [7.51, 3.834, 13.926], [7.095, 5.33, 16.768], [6.179, 9.981, 14.831], [4.704, 1.773, 16.715], [5.688, 3.776, 14.949], [4.657, 5.565, 14.368], [9.405, 7.146, 13.747], [9.934, 8.992, 16.76]]}, "run_times": ["melt and quench of 2 cells with the learned potential PET-MAD, 64 runs (156 atoms): 1,928 to 7,287 s each on 4 vCPUs (AMD EPYC, Intel Xeon).", "r²SCAN relaxation, 128 runs (156 atoms): 80 to 894 s each on 16 vCPUs (AMD EPYC, Intel Xeon).", "HSE06 single point, 4 runs (156 atoms): 507 to 569 s each on 16 vCPUs (AMD EPYC)."]}